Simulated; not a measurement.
{"formula": "Au2O3", "space_group": "Fdd2", "property": "point defect", "of": {"defect": "interstitial Cu"}, "method": {"name": "r²SCAN supercell at one k-point, searched from several starting structures in PBEsol, relaxed in VASP, given its energies by single points in our DFT code, corrected for its size, and set against HSE06's band edges", "program": "VASP 6.6.1 for the supercells' structures, with our DFT code for their energies, our DFT code for the band edges and the permittivity, and pydefect 0.10.1 for the correction", "known_error": "Twenty-nine levels of Ti to Cu, nearly all in tetrahedral semiconductors, were 0.2 eV from measured ones on average, but both in gaps of over 3.5 eV were 0.8 too high; formation energies were 0.5 eV off for Schottky and Frenkel pairs, nearly all in halides, and a like calculation of neutral oxygen vacancies was 0.8 eV off. All those tests but the oxygen vacancies' had VASP's energies for the supercells, and not our DFT code's. The cells weren't relaxed again in our DFT code, which would usually change the energies only slightly. A capture's relaxation and emission peak are more sensitive to that."}, "notes": ["Charges from +3 to −1 were calculated, in a supercell of 80 atoms whose images lie 10.5 Å apart. There, at one mean-value k-point, away from Γ, VASP relaxed 14 defect structures with PBEsol, and then, with r²SCAN, the best at each charge that the defect held. A relaxation stops, often at its first step in the second functional, once it is predicted to gain under 4 meV more in the first or 8 meV in the second, and that gain is counted. One that runs out of steps may have up to 50 meV left. The size correction (after Kumagai and Oba) uses a static permittivity of 6.1 to 11.2 by axis.", "Where Cu has a partly filled d or f shell, its levels are less sure, since r²SCAN misplaces such a shell.", "The remaining notes are on the crystal's structure and ground state.", "In our tests on compounds of Rh, Ir, Pd, Pt or Au with oxygen or a halogen, the gap in r²SCAN was typically 30 to 50% narrower than HSE06's, which may itself be too wide."], "caution": "Some of these results are doubtful; see the notes after them.", "values": {"host_band_gap_eV": 2.52, "stable_charges": [2, 1, 0], "transition_levels": [{"charges": "+2/+1", "above_valence_band_eV": 0.65, "below_conduction_band_eV": 1.87}, {"charges": "+1/0", "above_valence_band_eV": 2.28, "below_conduction_band_eV": 0.23, "kind": "probably a shallow donor"}], "formation_energy_with_fermi_level_at_valence_band_top_eV": {"+2": 0.11, "+1": 0.76, "0": 3.04}, "formation_energy_with_fermi_level_in_mid_gap_eV": 2.02, "growth_for_these_energies": {"chemical_potentials_from_elements_at_0_K_eV": {"Cu": -1.47}, "in_equilibrium_with": ["elemental Au", "solid CuAuO₂ from the Materials Project"]}, "unpaired_electrons": {"+2": 1, "+1": 0, "0": 1}, "capture_of_a_carrier": {"charge_before": 2, "captures": "electron", "zero_phonon_line_eV": 1.87, "relaxation_energy_eV": 0.06, "mean_phonon_energy_meV": null, "huang_rhys_factor": null, "classical_barrier_to_nonradiative_capture_eV": null, "emission_peak_if_radiative_eV": 1.81, "emission_width_at_300_K_eV": 0.13}}, "structure": {"cell": {"a": 10.539, "b": 12.871, "c": 3.907}, "sites": [["Au", "16b", 0.1168, 0.2045, 0], ["O", "8a", 0, 0, 0.0648], ["O", "16b", 0.0188, 0.3321, 0.1348]], "relaxed_in": "r²SCAN", "starting_structure": "a measured one from the Crystallography Open Database"}, "ground_state": {"method": "r²SCAN", "program": "our DFT code", "energy_above_hull_meV_per_atom": 0, "magnetic_order": "none"}, "notes_on_the_results": {"notes": ["Aligned by the mean electrostatic potential, HSE06's valence-band top lies 0.88 eV below r²SCAN's, and its conduction-band bottom 0.39 eV above r²SCAN's, whose gap is 1.25 eV with the supercell's settings. These values leave out spin–orbit coupling, which narrows the ground state's gap by 0.02 eV. Unless it is said below, a deep level stays put while those edges move, so its depth changes by that edge's shift.", "The formation energies and levels are from single points in our DFT code with r²SCAN, at the same k-point, on the structures that VASP relaxed: the perfect cell's and the defect's at charges of +3, +2, +1, 0 and −1, and also as the trapped electron distorts it. The elements' energies are our DFT code's too, as the chemical potentials are. The structures, the spins, the orbitals that decide which states count and the relaxation that follows a capture are VASP's. So are r²SCAN's own gap and band edges above.", "At a charge of 0 the electron has a wide orbital made of the band's own states, so that electron's energy is counted from the conduction-band bottom, and moves with it from r²SCAN to HSE06.", "At a charge of +1, it has 2 O at 1.78 to 1.83 Å. At a charge of 0, with one unpaired electron, it has 2 O at 1.78 to 1.83 Å. At a charge of +2, with one unpaired electron and 43% of the atoms' spin on one Cu, it has 2 O at 1.78 to 1.83 Å.", "By these energies the crystal can't form from O₂ at 1000 K and 1 bar (−1.10 eV for O), so the growth that needs the least of that gas is taken, whether or not it is the best. From its element at 0 K, whatever else that would form, it costs 1.47 eV less.", "At a charge of +2 the defect can capture an electron from the conduction-band bottom, which frees 1.87 eV. The atoms then move, by 1.1 amu^½ Å in mass-weighted distance, and give 0.06 eV to phonons, so the emission peaks at 1.81 eV. Of that relaxation, 0.02 eV is the correction for the cell's size, mostly for the ions' polarisation beyond it. The motion and its forces are only those within the cell. They relax too little within the cell for the phonons' energy to be told from noise, but by a classical estimate the band is 0.13 eV wide at half its height at 300 K. As it came, that energy is 50 meV, for a Huang–Rhys factor of 1.2, which is only for information. The two states' parabolas cross 14.0 eV up, which is the classical barrier to capture without light. Any error in HSE06's gap passes into these energies. This isn't the light of a transition within Cu's own d or f shells, which wasn't calculated. With so little relaxation the barrier can't be told from noise either. In our tests in GaN, this method's emission peaks were 0.15 to 0.9 eV too low.", "With the Fermi level at the valence-band top, the formation energy is 1.84 eV at a charge of +3 and 5.64 eV at −1. By these runs those charges are never stable, and in a larger cell the defect may not keep them.", "The level (+1/0) is probably shallow, since nearly all of its depth is the correction for the cell's size. The level (+2/+1) lies inside r²SCAN's own valence band, and would leave the gap if it moved with that edge to HSE06's. Each charge's spin was chosen at a k-point that splits degenerate levels, and in PBEsol unless another came close there, so a higher one may be the true one. Only its likeliest places were calculated, so a lower one may have been missed. Only the nearest neighbours are listed, so longer bonds may be left out. HSE06 often makes so wide a gap too narrow, by a few tenths of an eV or, in the widest, by over 2 eV, so levels may lie further from one edge or both than is given, and one just inside the true gap may be missed. The edges' error also passes into the formation energies of charged states, and of those with a shallow or localised carrier."]}, "run_times": {"this_property": ["Our DFT code, r²SCAN single point, 8 runs: from 7 s (10 atoms, 81 k-points) to 96 s (81 atoms, 1 k-point, spin-polarised, charged cell) on 4 vCPUs, summing to 7.4 min.", "Our DFT code, HSE06 single point with band energies (10 atoms, 162 k-points, bands at 3 k-points): 98 s on 16 vCPUs (AMD EPYC).", "Our DFT code, r²SCAN single point with band energies, 2 runs (10 atoms, 192 k-points): 11 s (bands at 18 k-points) and 13 s (bands at 4 k-points) on 4 vCPUs.", "Our DFT code, r²SCAN DFPT Γ-point phonons, permittivity and Born charges with their ground state (10 atoms, 160 k-points, further k-points of its own for the field's response): 37 s on 16 vCPUs (AMD EPYC).", "pydefect, finite-size charge corrections, 25 runs: 2 to 3 s each on 4 vCPUs (AMD EPYC), summing to 59 s.", "Its runs, timed or not, include those on the perfect crystal, and any on an element, but not those behind its hull of competing phases."]}}